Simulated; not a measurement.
{"formula": "LaSbS2Br2", "space_group": "P2_1/c", "property": "the gap, split-off energies, and Rashba and valley splittings of an insulator", "method": {"name": "a study of the band edges with spin–orbit coupling, starting from the crystal as relaxed in r²SCAN+rVV10", "program": "dft", "settings": {"functional": "r2SCAN"}, "run_in": "r²SCAN with spin–orbit coupling", "as_run": ["The DFT code calculated the crystal again in r²SCAN with spin–orbit coupling, self-consistently and with no atom moved."], "in_general": "The DFT code finds the band edges self-consistently with spin–orbit coupling, on the ground state's structure. A Rashba or other linear coefficient is half the slope at which the spins' branches part, from where time reversal joins them. In r²SCAN, split-off energies lie typically 5% under the measurements in Carrier and Wei (arXiv:cond-mat/0403409). One giant Rashba splitting matches Sakano's photoemission (arXiv:1205.3005). The gaps are too narrow. The DFT code gives the levels and spins. Our own scripts take their differences and slopes, and take the crystal field out of a split-off energy by Hopfield's model."}, "notes": ["The DFT code calculated the crystal again in r²SCAN with spin–orbit coupling, self-consistently and with no atom moved.", "The crystal has an inversion, which with time reversal keeps every level twofold, so no band's spins are split."], "values": {"band_gap_with_spin–orbit_coupling_in_r²SCAN_in_eV": 2.4, "split-off_energy_of_the_valence_edge_in_r²SCAN_in_eV": null, "spin_splitting_at_the_valence_edge_in_r²SCAN_in_meV": 0, "linear_coefficient_of_the_valence_edge's_spin_splitting_in_r²SCAN_in_eV_Å": 0, "share_of_Rashba's_pattern_in_the_valence_edge's_spins_in_r²SCAN_in_%": 0, "share_of_the_valence_edge's_spins_on_one_axis_in_r²SCAN_in_%": null, "overall_share_of_the_valence_edge's_spins_on_one_axis_in_r²SCAN_in_%": null, "split-off_energy_of_the_conduction_edge_in_r²SCAN_in_eV": null, "spin_splitting_at_the_conduction_edge_in_r²SCAN_in_meV": 0, "linear_coefficient_of_the_conduction_edge's_spin_splitting_in_r²SCAN_in_eV_Å": 0, "share_of_Rashba's_pattern_in_the_conduction_edge's_spins_in_r²SCAN_in_%": 0, "share_of_the_conduction_edge's_spins_on_one_axis_in_r²SCAN_in_%": null, "overall_share_of_the_conduction_edge's_spins_on_one_axis_in_r²SCAN_in_%": null, "valley_splitting_of_the_valence_edge_in_r²SCAN_in_meV": 0}, "structure": {"cell": {"a": 8.796, "b": 9.226, "c": 17.235, "beta": 104.43}, "sites": [["La", "4e", 0.1125, 0.1307, 0.2354], ["La", "4e", 0.3775, 0.6239, 0.256], ["Sb", "4e", 0.2277, 0.6584, 0.9462], ["Sb", "4e", 0.2328, 0.0464, 0.9569], ["S", "4e", 0.0287, 0.6498, 0.4492], ["S", "4e", 0.1613, 0.6699, 0.8017], ["S", "4e", 0.1644, 0.0703, 0.8121], ["S", "4e", 0.4262, 0.6481, 0.4483], ["Br", "4e", 0.0532, 0.617, 0.1261], ["Br", "4e", 0.3375, 0.5668, 0.6573], ["Br", "4e", 0.3419, 0.1801, 0.6647], ["Br", "4e", 0.4223, 0.1208, 0.3685]], "relaxed_in": "r²SCAN+rVV10", "starting_structure": "a measured one from the Crystallography Open Database"}, "notes_on_the_results": {"notes": ["Band gap with the coupling: 2.40 eV, indirect, from a point near k = (0.5, 0.25, 0) to a point near k = (0.25, 0, −0.5), against 2.47 eV without it. At the conduction edge's k-point the direct gap is only 70 meV wider. Here k is in the reciprocal axes of the conventional cell.", "Without the coupling, neither edge is a threefold level that lies clear of the other bands, so no split-off energy is given."]}, "run_times": {"this_calculation": ["r²SCAN single point, 2 runs (48 atoms): 24 s (36 k-points) and 37 s (12 k-points) on 16 vCPUs.", "r²SCAN single point with band energies, 2 runs (48 atoms, 12 k-points): 36 s (bands at 38 k-points) and 37 s (bands at 37 k-points) on 16 vCPUs (AMD EPYC).", "r²SCAN+SOC single point with band energies (48 atoms, 12 k-points, with a search for the band edges over many further k-points): 81 s on 16 vCPUs (AMD EPYC).", "Together these used 57 vCPU-minutes."]}}